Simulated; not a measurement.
{"formula": "BaHfF6", "space_group": "Cmme", "property": "Seebeck coefficient against doping and temperature", "of": {"carriers": "electrons"}, "method": {"name": "Boltzmann equation at a constant relaxation time, on HSE06's bands with spin–orbit coupling, as our own script fitted them to its levels and r²SCAN's", "program": "The DFT code and BoltzTraP2 26.3.1", "known_error": "In our only tests with gaps over 1 eV in r²SCAN, on three oxides and TiCoSb, whose gaps reach 2.2 eV, it fell short of all 14 measured coefficients, typically by a third."}, "notes": ["BoltzTraP2 interpolated the bands from 93 k-points that symmetry leaves distinct, and misses further points near the edges by about 2 meV.", "Each mass is that of one parabolic band with as many electrons and the same conductivity or Seebeck coefficient.", "The values without an axis are for grains of all orientations side by side.", "While one sign of carrier conducts, the coefficient depends on how the relaxation time changes with energy, and not on its length. The second set of values has scattering in proportion to the density of states, which in doped crystals missed measurements by more, nearly always falling short, and sometimes had the wrong sign.", "Doping only moves the Fermi level in the static crystal's bands, which is crude at 10²¹ per cm³. Phonon drag and polarons are left out, and whether the crystal can be so doped or so heated isn't calculated.", "The remaining notes are on the crystal's structure and ground state.", "The gap of a halide in r²SCAN is typically 25 to 35% too narrow, by our tests.", "With spin–orbit coupling a gap in r²SCAN is usually too narrow, so it needn't be nearer the real one than the gap without."], "caution": "Some of these results are doubtful; see the notes after them.", "structure": {"cell": {"a": 7.578, "b": 11.487, "c": 5.459}, "sites": [["Ba", "4g", 0, 0.25, 0.4375], ["Hf", "4a", 0.25, 0, 0], ["F", "8m", 0, 0.0656, 0.1571], ["F", "16o", 0.1922, 0.1259, 0.7525]], "relaxed_in": "r²SCAN", "starting_structure": "a calculated one from the Materials Project"}, "values": {"net_doping_per_cm3": [1e+18, 1e+19, 1e+20, 1e+21], "seebeck_coefficient_microvolt_per_K": {"300 K": [-590, -393, -212, -84], "600 K": [-722, -525, -330, -161], "900 K": [-794, -596, -399, -214]}, "seebeck_coefficient_with_scattering_by_density_of_states_microvolt_per_K": {"300 K": [-496, -300, -120, 5], "600 K": [-620, -422, -228, -60], "900 K": [-698, -500, -303, -123]}, "seebeck_coefficient_by_axis_microvolt_per_K": {"a": {"300 K": [-588, -392, -213, -103], "600 K": [-736, -538, -344, -176], "900 K": [-804, -606, -409, -221]}, "b": {"300 K": [-591, -394, -212, -76], "600 K": [-717, -519, -324, -153], "900 K": [-790, -592, -395, -211]}, "c": {"300 K": [-591, -395, -211, -62], "600 K": [-708, -510, -315, -143], "900 K": [-782, -584, -387, -203]}}, "conductivity_over_relaxation_time_1e18_per_ohm_m_s": {"300 K": [0.014, 0.14, 1.2, 7.8], "600 K": [0.0076, 0.076, 0.73, 5.6], "900 K": [0.0051, 0.051, 0.5, 4.4]}, "conductivity_over_relaxation_time_by_axis_1e18_per_ohm_m_s": {"a": {"300 K": [0.016, 0.16, 1.4, 9.4], "600 K": [0.0094, 0.094, 0.91, 7.4], "900 K": [0.0067, 0.067, 0.66, 5.9]}, "b": {"300 K": [0.015, 0.15, 1.4, 8.5], "600 K": [0.0081, 0.08, 0.77, 5.8], "900 K": [0.0053, 0.053, 0.52, 4.5]}, "c": {"300 K": [0.01, 0.1, 0.93, 5.5], "600 K": [0.0053, 0.053, 0.5, 3.7], "900 K": [0.0033, 0.033, 0.33, 2.7]}}, "fermi_level_above_the_conduction_band_bottom_eV": {"300 K": [-0.11, -0.05, 0.02, 0.12], "600 K": [-0.31, -0.19, -0.06, 0.07], "900 K": [-0.53, -0.35, -0.17, 0.02]}, "conductivity_mass_in_electron_masses": {"300 K": [2.1, 2.1, 2.3, 3.6], "600 K": [3.7, 3.7, 3.9, 5.0], "900 K": [5.5, 5.5, 5.6, 6.4]}, "seebeck_mass_in_electron_masses": {"300 K": [2.1, 2.1, 2.3, 2.9], "600 K": [2.9, 3.0, 3.0, 3.4], "900 K": [3.4, 3.4, 3.5, 3.6]}, "highest_power_factor_over_relaxation_time_1e10_W_per_m_K2_s": {"300 K": 6.6, "600 K": 15, "900 K": 20}, "doping_at_that_power_factor_per_cm3": {"300 K": 3e+20, "600 K": 1e+21, "900 K": 1e+21}, "seebeck_coefficient_at_that_power_factor_microvolt_per_K": {"300 K": -139, "600 K": -161, "900 K": -214}, "gap_of_these_bands_eV": 9.44}, "ground_state": {"method": "r²SCAN", "program": "dft", "energy_above_hull_meV_per_atom": 9, "magnetic_order": "none"}, "notes_on_the_results": {"notes": ["The bands are r²SCAN's, corrected by a fit to HSE06's own levels at 50 k-points. Near the edges the fit misses a point that is left out of it by about 9 meV, on average.", "The bands have a gap of 9.44 eV, against a gap of 7.92 eV in r²SCAN with spin–orbit coupling.", "Within 0.3 eV of their bottom, the conduction bands have minima at the zone-boundary point k = (0, 1, 0) (one valley), at the zone-boundary point k = (0, 0, 0.5) (one valley, 0.04 eV higher), at Γ (one valley, 0.20 eV higher), at the zone-boundary point k = (0, 1, 0) (one valley, 0.22 eV higher) and further off at other points. Here k is in the reciprocal axes of the conventional cell. Valleys with a barrier of under 15 meV between them count as one.", "The highest power factor is sought among the dopings of 10¹⁷ to 10²¹ per cm³ that give the coefficient the carriers' own sign, and leave the Fermi level within 0.5 eV of the gap. At 600 and 900 K it is still rising at one of those limits.", "The remaining notes are on the crystal's structure and ground state.", "The crystal lies 9 meV per atom above another structure of this formula, one built by analogy with a form of BaZrF₆, in space group P2_1/c."]}, "run_times": {"this_property": ["r²SCAN+SOC single point with band energies, 4 runs (16 atoms, 48 k-points): from 11 s (bands at 8 k-points) to 49 s (bands at 83 k-points) on 16 vCPUs (AMD EPYC), summing to 93 s.", "Gaussian-process model of a hybrid's correction to the bands, 4 runs: 1 to 3 s each on 4 vCPUs, summing to 9 s.", "HSE06+SOC single point with band energies, 6 runs (16 atoms, 3×3×3 k-mesh, light settings): from 50 s (bands at 6 k-points) to 1.8 min (bands at 9 k-points) on 32 vCPUs, summing to 6.6 min.", "BoltzTraP2, band interpolation and Boltzmann transport (16 atoms, 24 bands, 93 irreducible k-points): 7 s on 4 vCPUs (AMD EPYC).", "BoltzTraP2, band interpolation and search for valleys (16 atoms, 24 bands, 93 irreducible k-points): 3 s on 4 vCPUs (AMD EPYC).", "Together these used 4.0 vCPU-hours."]}}